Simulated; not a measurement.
{"formula": "Sc2MgNi2", "space_group": "P4/mbm", "property": "relaxed structure and formation energy", "method": {"name": "r²SCAN", "program": "dft", "known_error": "On alloys and other crystals with few anions or none in our tests, it missed measured formation enthalpies by 0.05 eV per atom and volumes by 1.5% on average. Its competing phases and elements may have used any of our builds. Put on one zero, their energies agreed within 0.13 meV per atom in nine of ten, but about one magnetic run in fifty ended in another state."}, "notes": ["A learned potential took the relaxation's first steps, and DFT finished it. No distortion of lower symmetry was looked for, except any that an order of spins or orbitals brings, so the crystal may be unstable against one.", "The hull is built from a list of measured and predicted phases of these elements, in the same method. Most of those were relaxed by a learned potential and then loosely by DFT, which in a few left the potential's cell as it was.", "In our tests the cohesive energies of 22 transition metals missed by 0.4 eV per atom on average, and a compound carries its elements' errors in proportion.", "The states at the Fermi level are averaged over about 0.1 eV.", "The formation energy is relative to hcp Sc (ferromagnetic in r²SCAN, unlike the real metal; the moments lower that metal by about 40 meV per Sc atom), hcp Mg and ferromagnetic fcc Ni.", "Our list of phases has no other structure of this formula, so none was compared."], "values": {"formation_energy_eV_per_atom": -0.355, "energy_above_hull_meV_per_atom": 21, "cohesive_energy_eV_per_atom": 4.17, "band_gap_eV": 0.0, "states_at_fermi_level_per_eV_per_atom": 0.85, "unenhanced_sommerfeld_coefficient_mJ_per_K2_per_mol_of_atoms": 2.01, "density_g_per_cm3": 4.51, "volume_Å3_per_atom": 17.07, "magnetic_order": "none", "dimensions_of_bonding": 3, "is_polar": false, "nearest_neighbours_Å": {"Ni–Ni": 2.62, "Sc–Ni": 2.67, "Mg–Ni": 2.82}, "neighbours": {"Sc": "6 Ni (4 at 2.67 and 2 at 2.69 Å), 4 Mg at 3.16 Å and 3 Sc (1 at 3.28 and 2 at 3.31 Å)", "Mg": "4 Ni at 2.82 Å, 8 Sc at 3.16 Å and 2 Mg at 3.31 Å", "Ni": "1 Ni at 2.62 Å, 6 Sc (4 at 2.67 and 2 at 2.69 Å) and 2 Mg at 2.82 Å"}, "lowest_mixture_of_other_formulas": [{"formula": "ScNi", "space_group": "Pm-3m", "share_of_atoms": 0.533, "formation_energy_eV_per_atom": -0.466, "structure_is_from": "the Materials Project"}, {"formula": "Sc2Mg3Ni2", "space_group": "Cmmm", "share_of_atoms": 0.467, "formation_energy_eV_per_atom": -0.274, "structure_is_by_analogy": true}], "energy_above_that_mixture_meV_per_atom": 21}, "structure": {"cell": {"a": 7.179, "c": 3.312}, "sites": [["Sc", "4g", 0.1616, 0.6616, 0], ["Mg", "2b", 0, 0, 0.5], ["Ni", "4h", 0.3709, 0.8709, 0.5]], "relaxed_in": "r²SCAN", "before_relaxation": {"source": "a calculated one from the Open Quantum Materials Database", "space_group": "P4/mbm", "cell": {"a": 7.16, "c": 3.352}, "sites": [["Sc", "4g", 0.1626, 0.6626, 0], ["Mg", "2b", 0, 0, 0.5], ["Ni", "4h", 0.3708, 0.8708, 0.5]]}}, "notes_on_the_results": {"notes": ["The relaxed crystal is itself among the listed phases, one built by analogy with a form of Y₂MgNi₂.", "No lower state came from starting with parallel or opposed spins."]}, "run_times": {"relaxation_and_ground_state": ["The learned potential PET-OMat, first guess at the structure, which DFT may not use (10 atoms): 7 s on 4 vCPUs (AMD EPYC).", "r²SCAN single point, 15 runs: from 9 s (10 atoms, 192 k-points, light settings) to 29 s (10 atoms, 192 k-points, spin-polarised, light settings) on 4 vCPUs (AMD EPYC), summing to 5.0 min.", "r²SCAN single point, 2 runs (20 atoms, 96 k-points, spin-polarised, light settings): 13 to 17 s each on 16 vCPUs (AMD EPYC).", "r²SCAN relaxation (10 atoms, 216 k-points, 6 steps): 22 s on 4 vCPUs (AMD EPYC).", "r²SCAN relaxation (10 atoms, 500 k-points, 4 steps): 13 s on 16 vCPUs (AMD EPYC).", "r²SCAN single point with band energies (10 atoms, 252 k-points, bands at 148 k-points): 9 s on 16 vCPUs (AMD EPYC).", "Together these used 36 vCPU-minutes."]}}